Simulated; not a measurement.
{"formula": "Zr5CuBi3", "space_group": "P6_3/mcm", "property": "shifts of the vibrations at Γ with pressure", "method": {"name": "harmonic modes at Γ, from force constants by perturbation theory in r²SCAN, in cells with 2% less and more volume, with the shape and atoms relaxed", "program": "The DFT code, with our own scripts for the modes and their slopes", "known_error": "In our only test on a metal, Sb, the slope was nearly twice the measured one, while in 14 insulators without moments, half of 62 measured slopes, all under 10 cm⁻¹ per GPa, were met within 0.4."}, "notes": ["A Grüneisen parameter is −d ln ν/d ln V, and a slope is that times the frequency over the bulk modulus, both at zero pressure and 0 K.", "In our tests, two codes' Grüneisen parameters differed by up to 0.15 for lines above 170 cm⁻¹, and mostly by up to 0.4 for those from 90 to 150, and none under 90 was compared. For a line near 90 cm⁻¹ that pressure softens fast, they were −5.9 and −4.4.", "In our tests on 20 non-magnetic metals in r²SCAN, 1.5 times the k-points along each axis changed the highest line's Grüneisen parameter by 3% or less in 18, and by 10 and 14% in the other two.", "The k-points can move a metal's low modes far: in our tests a denser mesh raised one by half in one metal, and made a large imaginary one real in another.", "The vibrations are calculated without spin–orbit coupling, which can shift them with such heavy atoms."], "caution": "Some of these results are doubtful; see the notes after them.", "structure": {"cell": {"a": 8.778, "c": 5.907}, "sites": [["Zr", "4d", "1/3", "2/3", 0], ["Zr", "6g", 0.2582, 0, 0.25], ["Cu", "2b", 0, 0, 0], ["Bi", "6g", 0.6137, 0, 0.25]], "relaxed_in": "r²SCAN", "starting_structure": "a measured one from the Crystallography Open Database"}, "values": {"highest_mode_slope_cm-1_per_GPa": 4.0, "highest_mode_gruneisen_parameter": 1.79, "least_gruneisen_parameter_of_modes_from_50_cm-1": 1.0, "modes": [{"frequency_cm-1": 50, "symmetry": "B1u", "allowed_in": "neither Raman nor infrared", "gruneisen_parameter": 2.3, "slope_cm-1_per_GPa": 1.1, "kinetic_energy_and_motion": "Zr 39%, Bi 36%, Cu 25%"}, {"frequency_cm-1": 56, "symmetry": "E2u", "allowed_in": "neither Raman nor infrared", "gruneisen_parameter": 1.5, "slope_cm-1_per_GPa": 0.8, "kinetic_energy_and_motion": "Bi 76%, Zr 21%"}, {"frequency_cm-1": 75, "symmetry": "A2g", "allowed_in": "neither Raman nor infrared", "gruneisen_parameter": 2.1, "slope_cm-1_per_GPa": 1.4, "kinetic_energy_and_motion": "Bi 69%, Zr 31%"}, {"frequency_cm-1": 79, "symmetry": "E2g", "allowed_in": "Raman", "gruneisen_parameter": 1.6, "slope_cm-1_per_GPa": 1.2, "kinetic_energy_and_motion": "Bi 73%, Zr 27%"}, {"frequency_cm-1": 82, "symmetry": "E1g", "allowed_in": "Raman", "gruneisen_parameter": 1.0, "slope_cm-1_per_GPa": 0.7, "kinetic_energy_and_motion": "Bi 76%, Zr 24%"}, {"frequency_cm-1": 89, "symmetry": "E1u", "allowed_in": "infrared", "gruneisen_parameter": 1.7, "slope_cm-1_per_GPa": 1.4, "kinetic_energy_and_motion": "Bi 60%, Zr 27%"}, {"frequency_cm-1": 89, "symmetry": "B2g", "allowed_in": "neither Raman nor infrared", "gruneisen_parameter": 1.4, "slope_cm-1_per_GPa": 1.1, "kinetic_energy_and_motion": "Bi 75%, Zr 25%"}, {"frequency_cm-1": 96, "symmetry": "B2u", "allowed_in": "neither Raman nor infrared", "gruneisen_parameter": 1.6, "slope_cm-1_per_GPa": 1.3, "kinetic_energy_and_motion": "Bi 78%, Zr 22%"}, {"frequency_cm-1": 103, "symmetry": "A1g", "allowed_in": "Raman", "gruneisen_parameter": 1.5, "slope_cm-1_per_GPa": 1.4, "kinetic_energy_and_motion": "Bi 84%, Zr 16%"}, {"frequency_cm-1": 109, "symmetry": "E2g", "allowed_in": "Raman", "gruneisen_parameter": 1.6, "slope_cm-1_per_GPa": 1.6, "kinetic_energy_and_motion": "Bi 85%, Zr 15%"}, {"frequency_cm-1": 111, "symmetry": "E1u", "allowed_in": "infrared", "gruneisen_parameter": 1.6, "slope_cm-1_per_GPa": 1.6, "kinetic_energy_and_motion": "Zr 41%, Cu 30%, Bi 29%"}, {"frequency_cm-1": 111, "symmetry": "B1u", "allowed_in": "neither Raman nor infrared", "gruneisen_parameter": 2.0, "slope_cm-1_per_GPa": 2.0, "kinetic_energy_and_motion": "Bi 52%, Cu 44%"}, {"frequency_cm-1": 113, "symmetry": "A2u", "allowed_in": "infrared", "gruneisen_parameter": 2.1, "slope_cm-1_per_GPa": 2.2, "kinetic_energy_and_motion": "Cu 37%, Zr 32%, Bi 31%"}, {"frequency_cm-1": 120, "symmetry": "B1g", "allowed_in": "neither Raman nor infrared", "gruneisen_parameter": 1.9, "slope_cm-1_per_GPa": 2.1, "kinetic_energy_and_motion": "Zr 100%"}, {"frequency_cm-1": 126, "symmetry": "A2u", "allowed_in": "infrared", "gruneisen_parameter": 2.0, "slope_cm-1_per_GPa": 2.3, "kinetic_energy_and_motion": "Zr 86%"}, {"frequency_cm-1": 133, "symmetry": "E2u", "allowed_in": "neither Raman nor infrared", "gruneisen_parameter": 1.7, "slope_cm-1_per_GPa": 2.0, "kinetic_energy_and_motion": "Cu 45%, Zr 37%, Bi 17%"}, {"frequency_cm-1": 149, "symmetry": "E1g", "allowed_in": "Raman", "gruneisen_parameter": 2.0, "slope_cm-1_per_GPa": 2.7, "kinetic_energy_and_motion": "Zr 90%; stretches Zr–Bi"}, {"frequency_cm-1": 153, "symmetry": "B2g", "allowed_in": "neither Raman nor infrared", "gruneisen_parameter": 2.5, "slope_cm-1_per_GPa": 3.4, "kinetic_energy_and_motion": "Zr 75%, Bi 25%; stretches Zr–Bi"}, {"frequency_cm-1": 159, "symmetry": "E2g", "allowed_in": "Raman", "gruneisen_parameter": 2.2, "slope_cm-1_per_GPa": 3.2, "kinetic_energy_and_motion": "Zr 87%; stretches Zr–Bi"}, {"frequency_cm-1": 162, "symmetry": "E2u", "allowed_in": "neither Raman nor infrared", "gruneisen_parameter": 1.9, "slope_cm-1_per_GPa": 2.8, "kinetic_energy_and_motion": "Zr 95%; stretches Zr–Bi"}, {"frequency_cm-1": 163, "symmetry": "E2g", "allowed_in": "Raman", "gruneisen_parameter": 1.7, "slope_cm-1_per_GPa": 2.5, "kinetic_energy_and_motion": "Zr 96%"}, {"frequency_cm-1": 166, "symmetry": "E2u", "allowed_in": "neither Raman nor infrared", "gruneisen_parameter": 2.1, "slope_cm-1_per_GPa": 3.1, "kinetic_energy_and_motion": "Cu 51%, Zr 46%"}, {"frequency_cm-1": 167, "symmetry": "A2u", "allowed_in": "infrared", "gruneisen_parameter": 1.6, "slope_cm-1_per_GPa": 2.3, "kinetic_energy_and_motion": "Cu 56%, Zr 42%"}, {"frequency_cm-1": 167, "symmetry": "A2g", "allowed_in": "neither Raman nor infrared", "gruneisen_parameter": 2.0, "slope_cm-1_per_GPa": 3.0, "kinetic_energy_and_motion": "Zr 74%, Bi 26%; stretches Zr–Bi"}, {"frequency_cm-1": 171, "symmetry": "E1u", "allowed_in": "infrared", "gruneisen_parameter": 2.06, "slope_cm-1_per_GPa": 3.2, "kinetic_energy_and_motion": "Zr 82%, Bi 17%; stretches Zr–Bi"}, {"frequency_cm-1": 174, "symmetry": "E1g", "allowed_in": "Raman", "gruneisen_parameter": 1.8, "slope_cm-1_per_GPa": 2.8, "kinetic_energy_and_motion": "Zr 86%; stretches Zr–Bi"}, {"frequency_cm-1": 175, "symmetry": "E1u", "allowed_in": "infrared", "gruneisen_parameter": 1.84, "slope_cm-1_per_GPa": 2.9, "kinetic_energy_and_motion": "Zr 62%, Bi 38%; stretches Zr–Bi"}, {"frequency_cm-1": 175, "symmetry": "A1g", "allowed_in": "Raman", "gruneisen_parameter": 2.15, "slope_cm-1_per_GPa": 3.4, "kinetic_energy_and_motion": "Zr 84%, Bi 16%"}, {"frequency_cm-1": 182, "symmetry": "E2g", "allowed_in": "Raman", "gruneisen_parameter": 1.93, "slope_cm-1_per_GPa": 3.2, "kinetic_energy_and_motion": "Zr 75%, Bi 25%; stretches Zr–Bi"}, {"frequency_cm-1": 182, "symmetry": "B2u", "allowed_in": "neither Raman nor infrared", "gruneisen_parameter": 1.99, "slope_cm-1_per_GPa": 3.3, "kinetic_energy_and_motion": "Zr 78%, Bi 22%; stretches Zr–Bi"}, {"frequency_cm-1": 185, "symmetry": "B1u", "allowed_in": "neither Raman nor infrared", "gruneisen_parameter": 2.13, "slope_cm-1_per_GPa": 3.5, "kinetic_energy_and_motion": "Zr 58%, Cu 31%"}, {"frequency_cm-1": 193, "symmetry": "E1u", "allowed_in": "infrared", "gruneisen_parameter": 1.79, "slope_cm-1_per_GPa": 3.1, "kinetic_energy_and_motion": "Cu 51%, Zr 49%"}, {"frequency_cm-1": 244, "symmetry": "A2g", "allowed_in": "neither Raman nor infrared", "gruneisen_parameter": 1.79, "slope_cm-1_per_GPa": 4.0, "kinetic_energy_and_motion": "Zr 96%; stretches Zr–Bi"}, {"frequency_cm-1": 245, "symmetry": "B1u", "allowed_in": "neither Raman nor infrared", "gruneisen_parameter": 1.79, "slope_cm-1_per_GPa": 4.0, "kinetic_energy_and_motion": "Zr 99%"}], "bulk_modulus_GPa": 111, "percent_change_of_axes_for_1_percent_of_volume": {"a": 0.33, "c": 0.34}}, "ground_state": {"method": "r²SCAN", "program": "dft", "energy_above_hull_meV_per_atom": 0, "magnetic_order": "none"}, "notes_on_the_results": {"notes": ["If it's really a metal, free electrons largely hide the infrared lines.", "A separate calculation of its harmonic spectrum, by frozen waves, found no imaginary mode at its own wavevectors."]}, "run_times": {"this_property": ["r²SCAN relaxation in a fixed cell, 5 runs (18 atoms, 324 k-points): from 27 s (3 steps) to 38 s (4 steps) on 16 vCPUs (Intel Xeon), summing to 2.6 min.", "r²SCAN DFPT Γ-point phonons with their ground state, 3 runs (18 atoms, 324 k-points): 38 min to 1.9 h each on 16 vCPUs, summing to 3.9 h.", "Together these used 62 vCPU-hours."]}}